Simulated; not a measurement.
{"formula": "MnRh2O4", "space_group": "Fd-3m", "property": "surface energy and band edges", "of": {"face": "(3 1 1)", "terminations": ["3 O, with O at 0.24 Å beneath it as cut", "Rh, with 3 O at 0.57 Å beneath it as cut"]}, "method": {"name": "r²SCAN+U (U = 1.7 eV on Mn) on a slab, with HSE06 for the band edges that are marked so", "program": "dft"}, "notes": ["The cut breaks 14.6 Rh–O (2.05 Å) and 3.2 Mn–O (2.06 Å) bonds per nm², for the two new faces together.", "The slab's two sides differ, so its energy and stress are their means, and any pair of numbers is in the order of the terminations.", "With a U, the d or f electrons at a face may have several states, and no other was sought.", "The slab is bare and stoichiometric. A learned potential (PET-OMat) chose its cut and starting positions, from which r²SCAN+U relaxed it, with its middle held.", "The remaining notes are on the crystal's structure and ground state.", "In our tests on oxides, the gap in r²SCAN with a U missed measured ones by 0.5 eV on average, and was about as often too wide as too narrow.", "r²SCAN+U can choose the wrong magnetic order, or give one to a crystal that really has none."], "caution": "Some of these results are doubtful; see the notes after them.", "structure": {"origin_choice": 2, "cell": {"a": 8.634}, "sites": [["Mn", "8a", 0.125, 0.125, 0.125], ["Rh", "16d", 0.5, 0.5, 0.5], ["O", "32e", 0.2627, 0.2627, 0.2627]], "relaxed_in": "r²SCAN+U (U = 1.7 eV on Mn)", "starting_structure": "a calculated one from the Materials Project", "slab": {"atoms": 84, "thickness_A": 15.6, "surface_cell": {"a": 6.11, "b": 10.57, "gamma": 106.8}}}, "values": {"mean_surface_energy_J_per_m2": null, "ionisation_energy_eV": null, "electron_affinity_eV": null}, "ground_state": {"method": "r²SCAN+U", "program": "dft", "energy_above_hull_meV_per_atom": 0, "magnetic_order": "antiferromagnetic"}, "notes_on_the_results": {"notes": ["The slab, or the cell that it's set against, may not have kept the crystal's state of spins and orbitals, since the slab has under a quarter of that cell's gap. So its figures are unreliable, and none is given as a value."], "on_the_method": {"known_error": "None applies, since it gives no value."}}, "run_times": {"this_property": ["The learned potential PET-OMat, first guess at the structure, which DFT may not use (14 atoms): 7 s on 4 vCPUs (Intel Xeon).", "The learned potential PET-OMat, screening and relaxations of candidate slabs, 4 runs: from 57 s (at most 96 atoms, 1 face) to 8.1 min (at most 96 atoms, 7 faces) on 16 vCPUs, summing to 15 min.", "r²SCAN+U single point, 30 runs (spin-polarised): from 21 s (42 atoms, 16 k-points, cell with vacuum) to 36 min (140 atoms, 45 k-points, cell with vacuum) on 16 vCPUs (AMD EPYC), summing to 3.0 h.", "r²SCAN+U single point, 7 runs (spin-polarised): from 25 s (14 atoms, 80 k-points) to 6.4 min (42 atoms, 81 k-points, cell with vacuum) on 4 vCPUs, summing to 13 min.", "r²SCAN+U single point, 2 runs (spin-polarised): 15 s (84 atoms, 54 k-points, cell with vacuum) and 16 s (28 atoms, 702 k-points) on one H100 GPU.", "r²SCAN+U single point (140 atoms, 54 k-points, spin-polarised, cell with vacuum): 9.5 min on 32 vCPUs (AMD EPYC).", "r²SCAN+U relaxation in a fixed cell, 14 runs (spin-polarised, cell with vacuum): from 91 s (70 atoms, 36 k-points, 4 steps) to 16 min (84 atoms, 24 k-points, 8 steps) on 16 vCPUs, summing to 76 min.", "r²SCAN+U relaxation in a fixed cell (42 atoms, 36 k-points, spin-polarised, cell with vacuum, 4 steps): 6 s on one H100 GPU.", "r²SCAN+U relaxation in a fixed cell (140 atoms, 24 k-points, spin-polarised, cell with vacuum, 3 steps): 7.4 min on 32 vCPUs (AMD EPYC).", "HSE06 single point (14 atoms, 4×4×4 k-mesh, spin-polarised): 19 s on 16 vCPUs (AMD EPYC).", "r²SCAN+U single point with band energies (14 atoms, 4×4×4 k-mesh, bands at 1 k-point, spin-polarised): 12 s on 4 vCPUs (AMD EPYC).", "r²SCAN+U single point with band energies, 2 runs (140 atoms, spin-polarised, cell with vacuum): 12 min (15 k-points, bands at 14 k-points) and 17 min (16 k-points, bands at 20 k-points) on 16 vCPUs (AMD EPYC).", "HSE06 single point, 5 runs (spin-polarised, cell with vacuum): from 6.9 min (84 atoms, 4 k-points) to 16 min (42 atoms, 16 k-points) on 16 vCPUs (AMD EPYC), summing to 61 min.", "HSE06 single point (84 atoms, 8 k-points, spin-polarised, cell with vacuum): 12 min on 32 vCPUs (AMD EPYC).", "Together these used 112 vCPU-hours and 37 s of an H100.", "These runs were for 7 cuts of its faces together."]}}